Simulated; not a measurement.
{"formula": "Na3AmTa4O12", "space_group": "Amm2", "property": "magnetic ground state among collinear orders", "method": {"name": "r²SCAN", "program": "dft", "known_error": "On compounds of Ce, Yb and the actinides in our tests, it told rightly whether a magnet has a net moment or is an antiferromagnet in 29 of 41, and gave moments to 30 of 43 that have no magnetic order."}, "notes": ["The moments are spins alone, and a site's is that within a sphere whose radius is about 0.4 of its atom's shortest bond.", "The values with spin–orbit coupling rest on a further run, with no atom moved and the spins started along c. All the others leave it out.", "Nearly all the compounds of Am from which the hull is built are copies of like elements' compounds, so a missing competing phase is likelier than usual.", "A partly filled 5f shell has several states in r²SCAN, and a calculation can end in one that is up to 0.1 eV per atom above the lowest, with another gap and another ranking of the magnetic orders. In our tests against measurement, r²SCAN bound trivalent americium too weakly, by about 0.8 eV for each Am atom, and tetravalent by 0.4. So it can make americium divalent where it really isn't.", "The moments on americium are the spins alone, without the orbital moment. In trivalent americium, the usual kind, the orbital moment cancels the spin, so americium may really have no moment.", "Without a U, r²SCAN can turn an insulating oxide or halide with moments into a metal.", "r²SCAN can give a metal moments that are too large, or that the real one lacks, and can choose the wrong order."], "caution": "Some of these results are doubtful; see the notes after them.", "values": {"magnetic_order": "ferromagnetic", "kind_of_order_is_decided_in_this_method": true, "net_moment_μB_per_formula_unit": 6.74, "magnetisation_T": 0.32, "site_moments_μB": {"Am": 6.17}, "spin_polarisation_at_fermi_level_percent": -3, "with_spin_orbit": {"sizes_of_spin_moments_μB": {"Am": 5.94}, "net_spin_moment_μB_per_formula_unit": 6.27}, "without_it_on_the_same_k_points": {"sizes_of_spin_moments_μB": {"Am": 6.16}, "net_spin_moment_μB_per_formula_unit": 6.44}, "list_of_orders": [{"order": "parallel spins", "energy_meV_per_magnetic_atom": 0}, {"order": "spins opposed in all of the Am–Am pairs at 5.56 Å and none at 7.87 Å", "energy_meV_per_magnetic_atom": 4.4}, {"order": "spins opposed in all of the Am–Am pairs at 5.56 Å and all at 7.87 Å", "energy_meV_per_magnetic_atom": 5.4}, {"order": "spins opposed in none of the Am–Am pairs at 5.56 Å and all at 7.87 Å", "energy_meV_per_magnetic_atom": 9.3}]}, "structure": {"cell": {"a": 7.871, "b": 7.805, "c": 7.908}, "sites": [["Na", "2a", 0, 0, 0], ["Na", "2a", 0, 0, 0.4932], ["Na", "2b", 0.5, 0, 0.5096], ["Am", "2b", 0.5, 0, 0.0133], ["Ta", "8f", 0.2464, 0.2489, 0.7513], ["O", "4c", 0.2095, 0, 0.7202], ["O", "4c", 0.295, 0, 0.2779], ["O", "4d", 0, 0.2071, 0.2561], ["O", "4e", 0.5, 0.2081, 0.7462], ["O", "8f", 0.2497, 0.2163, 0.0007]], "relaxed_in": "r²SCAN", "starting_structure": "a guess, made by putting other elements into another crystal's structure, with its cell estimated from like compounds, by learned potentials and a fit to DFT's volumes"}, "ground_state": {"method": "r²SCAN", "program": "dft", "energy_above_hull_meV_per_atom": 0}, "notes_on_the_results": {"notes": ["By their coarse meshes of k-points, the list's energies can be several meV off.", "The polarisation is averaged over about 0.1 eV, and is negative since it favours the minority spin.", "The pairs that O bridges at over 140° are Am–O–Am at 5.56 Å (167°).", "This is the lowest state found from nine collinear starts. The list's distances and energies, per Am, are from rougher runs with fewer k-points, on the structure relaxed from parallel spins. With the full k-points, and relaxed only where that promised a gain, the best other state lies 4.4 meV per Am higher.", "r²SCAN puts the filled 5f levels of americium too high and the empty ones too low, which can close a gap, and then makes its magnetic order and spin polarisation unreliable.", "Spin–orbit coupling takes the ground state's density of states at the Fermi level from 0.16 to 0.25 per eV per atom."]}}